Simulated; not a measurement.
{"formula": "CdSb", "space_group": "Pbca", "property": "relaxed structure and ground state", "method": {"name": "LAK", "program": "VASP 6.6.1", "in_general": "The crystal is relaxed with density functional theory in VASP, a plane-wave PAW code, using LAK, a meta-GGA functional, with spin. DFT starts from a learned potential's guess (PET-MAD or PET-OMat) where that lies near the starting structure, and from the starting structure too where the guess goes far. A few collinear magnetic orders are tried wherever a moment survives, and the relaxation keeps the starting symmetry unless such an order lowers it. All this is at 0 K, for perfectly ordered crystals, without zero-point energy, spin–orbit coupling, a Hubbard U or long-range dispersion forces. VASP gives the energies, forces and stresses, and our own optimiser moves the atoms and the cell, with the stress corrected for the finite cutoff."}, "values": {"volume_Å3_per_atom": 32.06, "density_g_per_cm3": 6.06, "formation_energy_eV_per_atom": -0.151, "band_gap_eV": 0.37, "least_direct_gap_eV": 0.54, "magnetic_order": "none"}, "structure": {"cell": {"a": 6.783, "b": 8.516, "c": 8.88}, "sites": [["Cd", "8c", 0.0473, 0.1214, 0.1342], ["Sb", "8c", 0.1369, 0.5726, 0.899]], "relaxed_in": "LAK", "starting_structure": "a measured one from the Crystallography Open Database", "before_relaxation": {"space_group": "Pbca", "cell": {"a": 6.471, "b": 8.253, "c": 8.526}, "sites": [["Cd", "8c", 0.044, 0.119, 0.128], ["Sb", "8c", 0.136, 0.572, 0.892]]}}, "measured": ["Measured at an unlisted temperature: a = 6.471 Å, b = 8.253 Å and c = 8.526 Å (Wyckoff, Crystal Structures, volume 1, 1963; COD 9008881). The relaxed volume is 12.7% larger. In the measured cell, the relaxed fractional coordinates put every atom within 0.06 Å of its measured place."], "notes_on_the_results": {"notes": ["Relaxed CdSb: space group Pbca, 16 atoms in the primitive cell, 32.06 Å³ per atom, 6.06 g/cm³", "Neighbours: Cd has 4 Sb at 2.91 to 3.25 Å and 1 Cd at 3.22 Å. Sb has 1 Sb at 2.86 Å and 4 Cd at 2.91 to 3.25 Å.", "Formation energy: −0.151 eV per atom, from hcp Cd (space group P6_3/mmc) and rhombohedral Sb (space group R-3m).", "Magnetism: no moments survive from a start with parallel spins.", "Band gap (LAK): 0.37 eV, indirect, from a point near k = (0.4, 0, 0) to a point near k = (0, 0, 0.35). The least direct gap is 0.54 eV, at a point near k = (0.46, 0, 0). Here k is in the reciprocal axes of the conventional cell."]}, "run_times": {"this_calculation": ["VASP, LAK single point (16 atoms, 3×3×3 k-mesh, spin-polarised, light settings): 12 min on 4 vCPUs (AMD EPYC).", "VASP, LAK single point, 2 runs (16 atoms): 5.3 min (54 k-points) and 7.3 min (64 k-points) on 16 vCPUs (Intel Xeon).", "The learned potential PET-OMat, finite-difference Hessian to precondition DFT's relaxation (16 atoms): 15 s on 4 vCPUs (AMD EPYC).", "VASP, LAK relaxation (16 atoms, 24 k-points, 8 steps): 27 min on 16 vCPUs (AMD EPYC).", "VASP, LAK single point with band energies (16 atoms, 54 k-points, bands at 168 k-points): 49 min on 16 vCPUs (AMD EPYC).", "Together these used 24 vCPU-hours."]}}